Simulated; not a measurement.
{"formula": "As2O5", "space_group": "P2_12_12_1", "property": "Seebeck coefficient against doping and temperature", "of": {"carriers": "holes"}, "method": {"name": "Boltzmann equation at a constant relaxation time, on HSE06's bands with spin–orbit coupling, as our own script fitted them to its levels and r²SCAN's", "program": "The DFT code and BoltzTraP2 26.3.1", "known_error": "In our only tests with gaps over 1 eV in r²SCAN, on three oxides and TiCoSb, whose gaps reach 2.2 eV, it fell short of all 14 measured coefficients, typically by a third. Our checks add no k-points between the lines that a note describes, so a value can occasionally be off by several times what they show, above all where many bands cross near an edge, as in a supercell."}, "notes": ["Each mass is that of one parabolic band with as many holes and the same conductivity or Seebeck coefficient.", "The values without an axis are for grains of all orientations side by side.", "While one sign of carrier conducts, the coefficient depends on how the relaxation time changes with energy, and not on its length. The second set of values has scattering in proportion to the density of states, which in doped crystals missed measurements by more, nearly always falling short, and sometimes had the wrong sign.", "Doping only moves the Fermi level in the static crystal's bands, which is crude at 10²¹ per cm³. Phonon drag and polarons are left out, and whether the crystal can be so doped or so heated isn't calculated.", "The remaining notes are on the crystal's structure and ground state.", "The gap in r²SCAN is typically 20 to 30% too narrow, by our tests."], "caution": "Some of these results are doubtful; see the notes after them.", "values": {"net_doping_per_cm3": [1e+18, 1e+19, 1e+20, 1e+21], "seebeck_coefficient_microvolt_per_K": {"300 K": [752, 554, 356, 160], "600 K": [801, 602, 404, 203], "900 K": [819, 621, 422, 221]}, "seebeck_coefficient_with_scattering_by_density_of_states_microvolt_per_K": {"300 K": [742, 544, 348, 170], "600 K": [824, 625, 427, 232], "900 K": [845, 646, 448, 246]}, "seebeck_coefficient_by_axis_microvolt_per_K": {"a": {"300 K": [764, 566, 368, 172], "600 K": [811, 612, 414, 212], "900 K": [826, 628, 429, 227]}, "b": {"300 K": [727, 528, 329, 125], "600 K": [758, 559, 360, 155], "900 K": [778, 579, 380, 178]}, "c": {"300 K": [704, 505, 306, 106], "600 K": [744, 546, 347, 144], "900 K": [768, 570, 371, 169]}}, "conductivity_over_relaxation_time_1e18_per_ohm_m_s": {"300 K": [0.0039, 0.039, 0.39, 3.7], "600 K": [0.0035, 0.035, 0.35, 3.4], "900 K": [0.0032, 0.032, 0.32, 3.1]}, "conductivity_over_relaxation_time_by_axis_1e18_per_ohm_m_s": {"a": {"300 K": [0.0088, 0.088, 0.88, 8.8], "600 K": [0.0087, 0.087, 0.87, 8.6], "900 K": [0.0083, 0.083, 0.83, 8.3]}, "b": {"300 K": [0.0013, 0.013, 0.13, 1.1], "600 K": [0.00088, 0.0088, 0.087, 0.77], "900 K": [0.00067, 0.0066, 0.066, 0.59]}, "c": {"300 K": [0.0015, 0.015, 0.14, 1.1], "600 K": [0.00087, 0.0086, 0.085, 0.71], "900 K": [0.00062, 0.0062, 0.061, 0.53]}}, "fermi_level_below_the_valence_band_top_eV": {"300 K": [-0.17, -0.11, -0.05, 0.03], "600 K": [-0.38, -0.26, -0.14, -0.01], "900 K": [-0.6, -0.42, -0.24, -0.05]}, "conductivity_mass_in_electron_masses": {"300 K": [7.3, 7.3, 7.3, 7.6], "600 K": [8.1, 8.1, 8.1, 8.4], "900 K": [8.8, 8.8, 8.8, 9.0]}, "seebeck_mass_in_electron_masses": {"300 K": [7.4, 7.4, 7.4, 6.7], "600 K": [5.4, 5.4, 5.4, 4.9], "900 K": [4.2, 4.2, 4.1, 3.8]}, "highest_power_factor_over_relaxation_time_1e10_W_per_m_K2_s": {"300 K": 9.6, "600 K": 14, "900 K": 15}, "doping_at_that_power_factor_per_cm3": {"300 K": 9e+20, "600 K": 1e+21, "900 K": 1e+21}, "seebeck_coefficient_at_that_power_factor_microvolt_per_K": {"300 K": 173, "600 K": 203, "900 K": 221}, "gap_of_these_bands_eV": 3.77}, "structure": {"cell": {"a": 4.643, "b": 8.49, "c": 8.692}, "sites": [["As", "4a", 0.1156, 0.0326, 0.284], ["As", "4a", 0.1221, 0.6528, 0.902], ["O", "4a", 0.0492, 0.0049, 0.4748], ["O", "4a", 0.0965, 0.3161, 0.5408], ["O", "4a", 0.1392, 0.1088, 0.7538], ["O", "4a", 0.1755, 0.52, 0.3306], ["O", "4a", 0.2109, 0.2233, 0.2525]], "relaxed_in": "r²SCAN", "starting_structure": "a measured one from the Crystallography Open Database"}, "ground_state": {"method": "r²SCAN", "program": "dft", "energy_above_hull_meV_per_atom": 0, "magnetic_order": "none"}, "notes_on_the_results": {"notes": ["The holes are so heavy that they may hop rather than move in bands, which the calculation assumes.", "The bands are r²SCAN's, corrected by a fit to HSE06's own levels at 38 k-points. Near the edges the fit misses a point that is left out of it by about 1 meV, on average.", "The bands have a gap of 3.77 eV, against a gap of 2.52 eV in r²SCAN with spin–orbit coupling.", "Within 0.3 eV of their top, the valence bands have maxima at Γ (one valley) and at the zone-boundary point k = (0, 0.5, 0) (one valley, 0.03 eV lower). Here k is in the reciprocal axes of the conventional cell. Valleys with a barrier of under 15 meV between them count as one. Where two bands cross, the interpolation can make the crossing look like a valley.", "The sums count the calculated bands' states within 1.2 eV of the band edges, with BoltzTraP2's limit on the Fermi function's argument (fd._FD_XMAX) set to 60. For the second set, our script finds the mean squared velocity at each energy in bins of 0.005 meV, on up to eight randomly shifted k-meshes.", "BoltzTraP2 interpolated the bands from 246 k-points that symmetry leaves distinct, and misses further points near the edges by about 1 meV. The crystal's lattice planes lie up to 8.7 Å apart, so each k-point near a band edge was put on a line of 12 across the zone, at right angles to those planes. As a check, the sums were repeated with lines of half as many, and with a Fourier series that is smoother from one line to the next, each time with other random shifts. That changes the given tables of Seebeck coefficients and conductivities by 3% or less, with a coefficient's size taken as at least 86 μV/K and at most 500.", "The highest power factor is sought among the dopings of 10¹⁷ to 10²¹ per cm³ that give the coefficient the carriers' own sign, and leave the Fermi level within 0.5 eV of the gap. At 600 and 900 K it is still rising at one of those limits."]}, "run_times": {"this_property": ["r²SCAN+SOC single point with band energies, 4 runs (28 atoms, 45 k-points): from 23 s (bands at 8 k-points) to 65 s (bands at 49 k-points) on 16 vCPUs (AMD EPYC), summing to 3.1 min.", "Gaussian-process model of a hybrid's correction to the bands, 3 runs: 1 s each on 4 vCPUs (AMD EPYC), summing to 3 s.", "HSE06+SOC single point with band energies, 5 runs (28 atoms, 12 k-points, bands at 6 k-points, light settings): 2.2 to 2.6 min each on 32 vCPUs (AMD EPYC), summing to 12 min.", "r²SCAN+SOC single point with band energies, 3 runs (28 atoms, 45 k-points): from 95 s to 3.4 min (both of those: bands at 57 k-points) on 16 vCPUs (Intel Xeon), summing to 7.8 min.", "BoltzTraP2, band interpolation and Boltzmann transport, 3 runs (28 atoms): from 21 s (28 bands, 176 irreducible k-points) to 22 s (30 bands, 246 irreducible k-points) on 4 vCPUs (AMD EPYC), summing to 65 s.", "BoltzTraP2, band interpolation and search for valleys (28 atoms, 30 bands, 82 irreducible k-points): 3 s on 4 vCPUs (AMD EPYC).", "Together these used 9.3 vCPU-hours."]}}